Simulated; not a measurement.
{"series": "Responses to fields and strains: AlN with n Zn on cation sites and n Ti on cation sites, in a cell of 48 formula units, as a film at +3% strain", "what_changes": "the number n", "about": "These values are gathered from the members' own records, and the series may have further members that aren't given here. A pair of members is compared in the methods that have both. The methods disagree on it if two put it in opposite orders, each by more than any stated margin, and it's otherwise too close to tell if one is within that margin. Signs are counted likewise. A percentage is null where the mean size is within the margin. Agreement between methods doesn't show that they're right.", "quantities": [{"quantity": "the wurtzite phase's static permittivity along c", "methods_and_checks": ["DFT, for one domain at 0 K, from structures that the learned potential PET-MAD proposed. Each functional has its own relaxations. Against measurements, the static permittivity of stress-free cells in r²SCAN+rVV10 had errors of −35 to +15% (9 values) in AlN and its alloys."], "members": [{"member": "n = 0 (Al48N48)", "r²SCAN+rVV10": 9.77, "r²SCAN": 9.76, "PBEsol": 10.56, "LDA": 10.27}, {"member": "n = 4 (Al40Zn4Ti4N48)", "r²SCAN+rVV10": 12.84, "r²SCAN": 12.82, "PBEsol": 14.04, "LDA": 13.72}, {"member": "n = 8 (Al32Zn8Ti8N48)", "r²SCAN+rVV10": 14.11, "r²SCAN": 14.07, "PBEsol": 15.49, "LDA": 15.27}], "agreement": {"margin": 0.05, "all methods": {"on_each_member's_sign": {"agree": 3, "disagree": 0}, "on_each_pair's_order": {"agree": 3, "disagree": 0}}, "r²SCAN against r²SCAN+rVV10": {"on_each_member's_sign": {"agree": 3, "disagree": 0}, "on_each_pair's_order": {"agree": 3, "disagree": 0}, "mean_difference": -0.0233, "mean_absolute_difference_as_percent_of_the_mean_size": 0.2, "mean_absolute_difference_in_changes_between_members_as_percent_of_their_mean_size": 0.7}, "PBEsol against r²SCAN+rVV10": {"on_each_member's_sign": {"agree": 3, "disagree": 0}, "on_each_pair's_order": {"agree": 3, "disagree": 0}, "mean_difference": 1.12, "mean_absolute_difference_as_percent_of_the_mean_size": 9.2, "mean_absolute_difference_in_changes_between_members_as_percent_of_their_mean_size": 13.6}, "LDA against r²SCAN+rVV10": {"on_each_member's_sign": {"agree": 3, "disagree": 0}, "on_each_pair's_order": {"agree": 3, "disagree": 0}, "mean_difference": 0.847, "mean_absolute_difference_as_percent_of_the_mean_size": 6.9, "mean_absolute_difference_in_changes_between_members_as_percent_of_their_mean_size": 15.2}}}, {"quantity": "the wurtzite phase's e33, in C/m²", "methods_and_checks": ["DFT, for one domain at 0 K, from structures that the learned potential PET-MAD proposed. Each functional has its own relaxations. Against measurements, the constants e of stress-free cells in r²SCAN+rVV10 had errors of −13 to +24% (14 values) in AlN and its alloys."], "members": [{"member": "n = 0 (Al48N48)", "r²SCAN+rVV10": 2.13, "r²SCAN": 2.08, "PBEsol": 2.25, "LDA": 2.32}, {"member": "n = 4 (Al40Zn4Ti4N48)", "r²SCAN+rVV10": 2.54, "r²SCAN": 2.45, "PBEsol": 2.73, "LDA": 2.83}, {"member": "n = 8 (Al32Zn8Ti8N48)", "r²SCAN+rVV10": 2.6, "r²SCAN": 2.48, "PBEsol": 2.8, "LDA": 2.99}], "agreement": {"margin": 0.015, "all methods": {"on_each_member's_sign": {"agree": 3, "disagree": 0}, "on_each_pair's_order": {"agree": 3, "disagree": 0}}, "r²SCAN against r²SCAN+rVV10": {"on_each_member's_sign": {"agree": 3, "disagree": 0}, "on_each_pair's_order": {"agree": 3, "disagree": 0}, "mean_difference": -0.0867, "mean_absolute_difference_as_percent_of_the_mean_size": 3.6, "mean_absolute_difference_in_changes_between_members_as_percent_of_their_mean_size": 14.9}, "PBEsol against r²SCAN+rVV10": {"on_each_member's_sign": {"agree": 3, "disagree": 0}, "on_each_pair's_order": {"agree": 3, "disagree": 0}, "mean_difference": 0.17, "mean_absolute_difference_as_percent_of_the_mean_size": 7.0, "mean_absolute_difference_in_changes_between_members_as_percent_of_their_mean_size": 17.0}, "LDA against r²SCAN+rVV10": {"on_each_member's_sign": {"agree": 3, "disagree": 0}, "on_each_pair's_order": {"agree": 3, "disagree": 0}, "mean_difference": 0.29, "mean_absolute_difference_as_percent_of_the_mean_size": 12.0, "mean_absolute_difference_in_changes_between_members_as_percent_of_their_mean_size": 42.6}}}, {"quantity": "the wurtzite phase's d33 with its plane clamped, in pm/V", "methods_and_checks": ["DFT, for one domain at 0 K, from structures that the learned potential PET-MAD proposed. Each functional has its own relaxations. Against measurements, the constants d of stress-free cells in r²SCAN+rVV10 had errors of −22 to +28% (9 values) in AlN and its alloys."], "members": [{"member": "n = 0 (Al48N48)", "r²SCAN+rVV10": 7.27, "r²SCAN": 7.08, "PBEsol": 8.55, "LDA": 8.44}, {"member": "n = 4 (Al40Zn4Ti4N48)", "r²SCAN+rVV10": 10.46, "r²SCAN": 10.0, "PBEsol": 12.67, "LDA": 12.72}, {"member": "n = 8 (Al32Zn8Ti8N48)", "r²SCAN+rVV10": 12.51, "r²SCAN": 11.68, "PBEsol": 15.27, "LDA": 16.0}], "agreement": {"margin": 0.05, "all methods": {"on_each_member's_sign": {"agree": 3, "disagree": 0}, "on_each_pair's_order": {"agree": 3, "disagree": 0}}, "r²SCAN against r²SCAN+rVV10": {"on_each_member's_sign": {"agree": 3, "disagree": 0}, "on_each_pair's_order": {"agree": 3, "disagree": 0}, "mean_difference": -0.493, "mean_absolute_difference_as_percent_of_the_mean_size": 4.9, "mean_absolute_difference_in_changes_between_members_as_percent_of_their_mean_size": 12.2}, "PBEsol against r²SCAN+rVV10": {"on_each_member's_sign": {"agree": 3, "disagree": 0}, "on_each_pair's_order": {"agree": 3, "disagree": 0}, "mean_difference": 2.08, "mean_absolute_difference_as_percent_of_the_mean_size": 20.7, "mean_absolute_difference_in_changes_between_members_as_percent_of_their_mean_size": 28.2}, "LDA against r²SCAN+rVV10": {"on_each_member's_sign": {"agree": 3, "disagree": 0}, "on_each_pair's_order": {"agree": 3, "disagree": 0}, "mean_difference": 2.31, "mean_absolute_difference_as_percent_of_the_mean_size": 22.9, "mean_absolute_difference_in_changes_between_members_as_percent_of_their_mean_size": 44.3}}}, {"quantity": "the wurtzite phase's thickness coupling kt², in %", "methods_and_checks": ["DFT, for one domain at 0 K, from structures that the learned potential PET-MAD proposed. Each functional has its own relaxations. Against measurements, the coupling of stress-free cells in r²SCAN+rVV10 had errors of −4 to +94% (7 values) in AlN and its alloys."], "members": [{"member": "n = 0 (Al48N48)", "r²SCAN+rVV10": 15.2, "r²SCAN": 14.6, "PBEsol": 17.1, "LDA": 17.7}, {"member": "n = 4 (Al40Zn4Ti4N48)", "r²SCAN+rVV10": 18.9, "r²SCAN": 17.8, "PBEsol": 21.8, "LDA": 22.9}, {"member": "n = 8 (Al32Zn8Ti8N48)", "r²SCAN+rVV10": 20.7, "r²SCAN": 18.9, "PBEsol": 23.8, "LDA": 26.1}], "agreement": {"margin": 0.15, "all methods": {"on_each_member's_sign": {"agree": 3, "disagree": 0}, "on_each_pair's_order": {"agree": 3, "disagree": 0}}, "r²SCAN against r²SCAN+rVV10": {"on_each_member's_sign": {"agree": 3, "disagree": 0}, "on_each_pair's_order": {"agree": 3, "disagree": 0}, "mean_difference": -1.17, "mean_absolute_difference_as_percent_of_the_mean_size": 6.4, "mean_absolute_difference_in_changes_between_members_as_percent_of_their_mean_size": 21.8}, "PBEsol against r²SCAN+rVV10": {"on_each_member's_sign": {"agree": 3, "disagree": 0}, "on_each_pair's_order": {"agree": 3, "disagree": 0}, "mean_difference": 2.63, "mean_absolute_difference_as_percent_of_the_mean_size": 14.4, "mean_absolute_difference_in_changes_between_members_as_percent_of_their_mean_size": 21.8}, "LDA against r²SCAN+rVV10": {"on_each_member's_sign": {"agree": 3, "disagree": 0}, "on_each_pair's_order": {"agree": 3, "disagree": 0}, "mean_difference": 3.97, "mean_absolute_difference_as_percent_of_the_mean_size": 21.7, "mean_absolute_difference_in_changes_between_members_as_percent_of_their_mean_size": 52.7}}}, {"quantity": "the wurtzite phase's C33, in GPa", "methods_and_checks": ["DFT, for one domain at 0 K, from structures that the learned potential PET-MAD proposed. Each functional has its own relaxations. Against measurements, the stiffness of stress-free cells in r²SCAN+rVV10 had errors of −16 to +14% (19 values) in AlN and its alloys."], "members": [{"member": "n = 0 (Al48N48)", "r²SCAN+rVV10": 293.0, "r²SCAN": 294.0, "PBEsol": 264.0, "LDA": 275.0}, {"member": "n = 4 (Al40Zn4Ti4N48)", "r²SCAN+rVV10": 243.0, "r²SCAN": 246.0, "PBEsol": 215.0, "LDA": 223.0}, {"member": "n = 8 (Al32Zn8Ti8N48)", "r²SCAN+rVV10": 208.0, "r²SCAN": 212.0, "PBEsol": 184.0, "LDA": 187.0}], "agreement": {"margin": 1.5, "all methods": {"on_each_member's_sign": {"agree": 3, "disagree": 0}, "on_each_pair's_order": {"agree": 3, "disagree": 0}}, "r²SCAN against r²SCAN+rVV10": {"on_each_member's_sign": {"agree": 3, "disagree": 0}, "on_each_pair's_order": {"agree": 3, "disagree": 0}, "mean_difference": 2.67, "mean_absolute_difference_as_percent_of_the_mean_size": 1.1, "mean_absolute_difference_in_changes_between_members_as_percent_of_their_mean_size": 3.5}, "PBEsol against r²SCAN+rVV10": {"on_each_member's_sign": {"agree": 3, "disagree": 0}, "on_each_pair's_order": {"agree": 3, "disagree": 0}, "mean_difference": -27.0, "mean_absolute_difference_as_percent_of_the_mean_size": 10.9, "mean_absolute_difference_in_changes_between_members_as_percent_of_their_mean_size": 5.9}, "LDA against r²SCAN+rVV10": {"on_each_member's_sign": {"agree": 3, "disagree": 0}, "on_each_pair's_order": {"agree": 3, "disagree": 0}, "mean_difference": -19.7, "mean_absolute_difference_as_percent_of_the_mean_size": 7.9, "mean_absolute_difference_in_changes_between_members_as_percent_of_their_mean_size": 3.5}}}]}